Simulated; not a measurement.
{"property": "capture of carriers at a defect's level", "host": "α-Al₂O₃", "formula": "Al2O3", "space_group": "R-3c", "defect": "Hf on a site of Al next to La on a site of Al", "symbol": "Hf_Al–La_Al", "level": "(0/-1)", "method": "Every value is calculated by DFT, and not measured, in our plane-wave PAW DFT code. Each is under its method's name: the screened hybrid HSE06; DD-r²SCAN, which is r²SCAN with a share of 1/ε∞ = 0.322 of unscreened exact exchange; the middle-range hybrid HISS; or plain r²SCAN, whose gap is too narrow. The cell has 190 sites, on r²SCAN's lattice, with one mean-value k-point and smooth cutoffs centred on 510 eV (HSE06 and HISS) and 540 eV (DD-r²SCAN and r²SCAN). Each charge's start came from a search of many sites, shapes and spins in r²SCAN and HSE06, on an earlier build. HSE06 relaxed those starts. To find two states that a downhill path joins, one charge's structure is then given the other charge and relaxed. Each method relaxed both states at those spins, and followed each along the line through the minima, with closed shells kept unpolarised. Lower electronic states were searched for at both minima's structures, and not at the other points. The points take a looser SCF tolerance than the default, which moved a test's energy by under 0.2 meV. Where the carrier leaves its orbital on the defect, the difference of the two curves is extended as a straight line. Levels have Kumagai and Oba's correction (Phys. Rev. B 89, 195205), and count from that method's own band edges. The ions beyond the cell are added, as a second vibration that a point charge displaces, to the relaxation energies, Huang–Rhys factors, light, barriers and cross-sections. Cross-sections follow Alkauskas, Yan and Van de Walle (Phys. Rev. B 90, 075202), on each method's anharmonic curves. All take HSE06's electron–phonon coupling with the bands within 26 meV of the edge, uncorrected for the cell's charge, and a point charge's Sommerfeld factor at HSE06's harmonic mean mass. That analysis is by our own code. There is no spin–orbit coupling, dispersion term, vibrational entropy or narrowing of the gap by vibrations.", "lab_check": {"result": "This kind missed most of the marks that were set before it was compared with measurements. Only its levels passed. The figures are HSE06's, mostly for Si, Ge and GaN, and no gate oxide or silicon nitride was checked.", "levels": "Passed in HSE06 and DD-r²SCAN, and missed in the other two. 55 of 57 were found, and missed by 0.13 eV on average (10% of the gap), and by up to 0.67. DD-r²SCAN's missed by 0.13, HISS's by 0.18 and r²SCAN's by 0.28. Differences within a host missed by 0.14 eV, which is 90% of their mean size, though those over 0.2 eV had the right sign in 93% of pairs. The only three in oxides (Ga₂O₃ and ZnO) were all about 0.4 eV too shallow (34 to 71% of their depth). HSE06's gaps of GaN and AlN are 8% too narrow, and the other hybrids' 5 to 16% too wide. Oxides' gaps may be further off.", "relaxation_energies": "Missed. 20 were too large by 0.17 eV on average (53% of the measured mean), as an offset and not a factor, and the other hybrids' were larger still. In GaN about 0.07 eV of that comes from how the measured ones are defined. Changes within a host were good to 28%, and those over 0.1 eV had the right sign in 96% of pairs. Ten phonon energies were 37% too low, largely as they leave out the ions beyond the cell.", "light": "Missed. All 16 energies were too low, by 0.45 eV on average (17%; DD-r²SCAN's missed by 12% and HISS's by 11%) and by up to 1.3 in ZnO, though changes over 0.2 eV within a host all had the right sign. Ten widths in GaN were within 11% on average, but their order was unreliable.", "cross_sections": "Missed badly. 30 of 44 got a value. The 16 that release under three times their relaxation energy were off by a median factor of 10, and by up to 10⁵. The other 14 were off by a median factor of about 6,000, and by up to 10¹⁰ or more, nearly all too low, as were all 7 at attractive centres.", "barriers": "Missed. The cross-sections' own had a value for only 11, which missed by 0.02 eV on average, or as much as their size. Of the 16 classical barriers on the curves, 8 were under 0.1 eV, and the rest were 0.12 to 2.3 eV. So a high barrier or a small cross-section here doesn't show that the real capture is slow."}, "known_error": "A random sample, of 69 levels of 25 defects, was repeated in HSE06 in a cell about twice as large, at one k-point. In gaps over 2 eV the levels moved by 0.3% of the gap on average, the relaxation energies by 1.5% of their mean and the barriers by 5% of theirs. In narrower gaps those were 1.3%, 7% and 27%, the last mostly in a few cases. Cross-sections typically moved under twofold, but at worst by over 10⁵ (in Ge). By the later, fuller set of those repeats, about one in nine distances between the minima, and one in seven Huang–Rhys factors, moved by 10% or more. Searching 26 crossings in all coordinates changed their barriers by about 20% of their mean, and lowered 5 by over 0.1 eV. In a small cell, VASP's HSE06 repeated 172 sums of the two relaxation energies to 0.3% of their mean in the wider gaps, and to 0.5% in the narrower. In one more it ended in another electronic state, and was 55% higher. A barrier that rests on an extended curve is rough. Searching 61 defects again, with three times the random moves, found a lower state at 7 of their 183 stable charges (4%).", "definitions": "Q is the mass-weighted distance along the straight line from the higher charge's minimum (x = 0) to the lower's (x = 1). A charge's relaxation energy is its energy at the other's structure above its own minimum. Its phonon energy is from the cell's curvature along Q about that minimum, and its Huang–Rhys factor counts the phonons in its relaxation. A barrier on the curves is the least classical energy at which the two states meet, with the carrier at its band's edge. Tunnelling or a crossing off the line can make a real activation energy far lower, and a repulsive centre's field adds to it. Marcus's is (released − λ)²/4λ, for the mean relaxation energy λ, where the two are within twofold. A capture is inverted if it releases more than the final charge's relaxation energy. Light's energies are vertical ones, between the level and that band's edge. They're given where they lie in the gap and both charges keep the carrier on the defect, and don't show that it glows. A width is at half height, for a Gaussian. It takes one vibration along the line for all those in the cell, and so is narrower than they would give wherever soft and stiff ones both take part. A cross-section is for direct capture by many phonons alone, into one final structure, and is the coefficient over √(3kT/m), with the density-of-states mass. It leaves out capture through excited or hydrogen-like states, other vibrations, Auger capture and light, so a real one can be far larger. The carrier is taken to be in its band, though many oxides trap holes by themselves. A host's atom between the sites, with an empty site beside it, has sometimes just swung aside by about 1 Å, with its bonds whole. A small v is a vacancy.", "notes_with_values_in_HSE06_unless_they_name_another_method": ["Some of these results are doubtful; see the notes after them."], "band_gap_eV": {"HSE06": 8.11, "DD-r²SCAN": 10.15, "HISS": 9.45, "r²SCAN": 7.15}, "level_above_valence_band_eV": {"HSE06": 7.22, "DD-r²SCAN": 8.31, "HISS": 7.95, "r²SCAN": 6.38}, "distance_between_the_minima_u½Å": {"HSE06": 2.49, "DD-r²SCAN": 2.46, "HISS": 2.48, "r²SCAN": 2.43}, "longest_move_of_an_atom_Å": {"HSE06": 0.15, "DD-r²SCAN": 0.14, "HISS": 0.15, "r²SCAN": 0.14}, "part_of_each_relaxation_energy_from_ions_beyond_the_cell_eV": 0.39, "states": [{"charge": 0, "net_spin_μB": 1, "structure_in_HSE06": "One Hf lies on a 6-fold site of Al, with 6 O at 1.99 to 2.19 Å. One La lies 0.49 Å from a 6-fold site of Al, with 9 O at 2.15 to 2.97 Å. Those two atoms are 2.94 Å apart.", "relaxation_energy_eV": {"HSE06": 1.23, "DD-r²SCAN": 1.29, "HISS": 1.28, "r²SCAN": 1.21}, "phonon_energy_meV": {"HSE06": 33, "DD-r²SCAN": 35, "HISS": 34, "r²SCAN": 34}, "Huang_Rhys_factor": {"HSE06": 29.0, "DD-r²SCAN": 29.0, "HISS": 29.0, "r²SCAN": 28.0}}, {"charge": -1, "net_spin_μB": 2, "structure_in_HSE06": "One Hf lies on a 6-fold site of Al, with 6 O at 2.07 to 2.22 Å. One La lies 0.38 Å from a 6-fold site of Al, with 8 O at 2.18 to 3.08 Å and 1 Hf at 2.76 Å. Those two atoms are 2.76 Å apart.", "relaxation_energy_eV": {"HSE06": 1.17, "DD-r²SCAN": 1.24, "HISS": 1.22, "r²SCAN": 1.15}, "phonon_energy_meV": {"HSE06": 33, "DD-r²SCAN": 35, "HISS": 35, "r²SCAN": 34}, "Huang_Rhys_factor": {"HSE06": 27.0, "DD-r²SCAN": 28.0, "HISS": 28.0, "r²SCAN": 26.0}}], "electron_capture": {"reaction": "Hf_Al–La_Al(0) + e⁻ → Hf_Al–La_Al(-1)", "centre": "neutral", "energy_released_eV": {"HSE06": 0.9, "DD-r²SCAN": 1.84, "HISS": 1.5, "r²SCAN": 0.77}, "barrier_on_the_curves_eV": {"HSE06": 0.02, "DD-r²SCAN": 0.08, "HISS": 0.02, "r²SCAN": 0.03}, "Marcus's_barrier_eV": {"HSE06": 0.02, "DD-r²SCAN": 0.07, "HISS": 0.01, "r²SCAN": 0.04}, "emitted_light_eV": {"DD-r²SCAN": 0.61, "HISS": 0.27}, "absorbed_light_that_frees_the_carrier_eV": {"HSE06": 2.12, "DD-r²SCAN": 3.13, "HISS": 2.77, "r²SCAN": 1.98}, "direct_multiphonon_cross_section_at_300_K_cm²": {"HSE06": 1.9e-15, "DD-r²SCAN": 5.7e-16, "HISS": 2.3e-15, "r²SCAN": 1e-15}, "its_range_among_the_hybrids_in_decades": 0.6, "in_HSE06": {"coupling_eV_per_u½Å": 0.022, "coupling_taken_at": "Hf_Al–La_Al(-1)", "Sommerfeld_factor_at_300_K": 1.0, "coefficient_at_300_K_cm³_per_s": 3.5e-08, "cross_section_cm²": {"150 K": 2.8e-15, "450 K": 1.4e-15}, "its_activation_energy_near_300_K_eV": -0.02}}, "hole_capture": {"reaction": "Hf_Al–La_Al(-1) + h⁺ → Hf_Al–La_Al(0)", "centre": "attractive", "energy_released_eV": {"HSE06": 7.22, "DD-r²SCAN": 8.31, "HISS": 7.95, "r²SCAN": 6.38}, "barrier_rests_on_an_extended_curve_in": "HSE06, DD-r²SCAN, HISS and r²SCAN", "barrier_on_the_curves_eV": {"HSE06": "over 2.5", "DD-r²SCAN": "over 2.5", "HISS": "over 2.5", "r²SCAN": "over 2.5"}, "Marcus's_barrier_eV": {"HSE06": "over 2.5", "DD-r²SCAN": "over 2.5", "HISS": "over 2.5", "r²SCAN": "over 2.5"}, "emitted_light_eV": {"HSE06": 5.99, "DD-r²SCAN": 7.02, "HISS": 6.67, "r²SCAN": 5.17}, "its_width_at_0_K_eV": {"HSE06": 0.63, "DD-r²SCAN": 0.64, "HISS": 0.64, "r²SCAN": 0.63}, "absorbed_light_that_frees_the_carrier_eV": {"DD-r²SCAN": 9.54, "HISS": 9.17}, "doubts_on_the_cross_section": "In HSE06 the capture releases over three times its relaxation energy, where one vibration gives far too little, and other routes usually take over. An attractive centre often captures much faster through its hydrogen-like states.", "direct_multiphonon_cross_section_at_300_K_cm²": {"HSE06": "under 1e-24", "DD-r²SCAN": "under 1e-24", "HISS": "under 1e-24", "r²SCAN": "under 1e-24"}, "in_HSE06": {"coupling_eV_per_u½Å": 0.049, "coupling_taken_at": "Hf_Al–La_Al(0)", "Sommerfeld_factor_at_300_K": 15.0}}, "agreement_between_methods": {"the_level_lies": {"in the gap's upper half": "HSE06, DD-r²SCAN, HISS and r²SCAN"}, "the_lower_barrier_on_the_curves_is": {"the electron's": "HSE06, DD-r²SCAN, HISS and r²SCAN"}, "the_electron's_capture_is": {"not inverted": "HSE06 and r²SCAN", "inverted": "DD-r²SCAN and HISS"}, "the_hole's_capture_is": {"inverted": "HSE06, DD-r²SCAN, HISS and r²SCAN"}, "range_of_λ_among_the_hybrids_as_percent_of_its_mean": 5}, "atoms_in_HSE06": {"orbital_that_takes_the_carrier": "By Löwdin's projections at x = 0.5 and one k-point, which can make like atoms differ, it has 63% on Hf1 (mostly d) and 18% on La1 (mostly d), and 0% on the half of the atoms that is furthest from the defect.", "bonds_and_near_distances_that_change_most_Å_from_0_to_-1": ["Hf1–La1 2.94 → 2.76", "O11–La1 2.914 → 3.081", "O10–La1 2.906 → 3.040", "O12–La1 2.967 → 3.083", "O13–La1 3.120 → 3.212", "O6–La1 3.135 → 3.216", "O1–Hf1 1.988 → 2.067"], "columns": "atom | place at x = 0, in Å from the defect's middle | move to x = 1, in Å | moments at x = 0 and 1, in μB | Bader charges likewise", "nearest_atoms": ["Hf1 | 0.04 -1.36 0.55 | -0.03 0.07 -0.06 | 0.54 0.97 | 2.30 1.93", "La1 | -0.04 1.36 -0.55 | 0.05 -0.05 0.13 | 0.18 0.44 | 1.97 1.76", "O1 | 1.87 -1.44 1.32 | 0.02 -0.04 -0.01 | 0.01 0.05 | -1.62 -1.68", "O2 | -1.09 -2.87 1.33 | -0.01 0.01 0.03 | 0.03 0.05 | -1.65 -1.68", "O3 | -0.88 0.21 1.48 | -0.05 0.01 0.05 | 0.04 0.06 | -1.60 -1.61", "O4 | 1.01 -0.47 -1.07 | 0.01 -0.01 -0.09 | 0.03 0.05 | -1.58 -1.60", "O5 | -2.15 1.50 -0.91 | 0.04 0.00 0.00 | 0.00 0.01 | -1.64 -1.65", "O6 | -1.53 -1.37 -0.94 | -0.05 -0.05 -0.06 | 0.01 0.04 | -1.65 -1.67", "O7 | 1.13 3.15 -0.91 | 0.01 -0.01 -0.01 | 0.01 0.02 | -1.64 -1.66", "O8 | 0.76 -2.79 -0.95 | 0.01 0.00 -0.03 | 0.01 0.02 | -1.66 -1.67", "O9 | 1.51 1.45 1.36 | 0.04 0.10 0.07 | 0.00 0.03 | -1.67 -1.69", "O10 | -0.91 0.04 -2.98 | -0.01 -0.01 -0.03 | 0.00 0.00 | -1.71 -1.72", "O11 | -0.74 2.84 -2.96 | 0.00 0.01 -0.02 | 0.00 0.00 | -1.71 -1.72", "O12 | 1.62 1.31 -3.00 | 0.02 0.00 -0.03 | 0.00 0.00 | -1.72 -1.72", "O13 | -1.66 4.01 -0.88 | 0.00 0.00 0.00 | 0.00 0.00 | -1.72 -1.73"]}, "curves_in_HSE06": {"columns": "x | Q in u½Å | the cell's energy in eV above its own minimum, of Hf_Al–La_Al(0) | of Hf_Al–La_Al(-1). Brackets mark a point that the curve leaves out, as one charge's electrons are changing their state there or before it, and a dash one that wasn't obtained.", "points": ["-1.79 | -4.47 | 2.589 | –", "-1.31 | -3.26 | 1.397 | –", "-0.85 | -2.13 | 0.598 | –", "-0.41 | -1.03 | 0.139 | (1.426)", "0.00 | 0.00 | 0.000 | 0.774", "0.25 | 0.62 | 0.052 | 0.443", "0.50 | 1.25 | 0.208 | 0.200", "0.75 | 1.87 | 0.468 | 0.051", "1.00 | 2.49 | 0.833 | 0.000", "1.42 | 3.54 | (1.617) | 0.146", "1.84 | 4.60 | – | 0.607", "2.27 | 5.67 | – | 1.406", "2.72 | 6.78 | – | 2.605"]}, "host_crystal": {"primitive_cell_Å": ["-4.7596 0.0000 0.0000", "2.3798 -4.1219 0.0000", "-2.3798 1.3740 4.3321"], "supercell_matrix": [[-2, -3, -1], [0, 2, -1], [3, 0, -1]], "nearest_image_Å": 12.7, "means_over_directions_in_r²SCAN": {"optical_permittivity": 3.1, "static_permittivity": 10.1, "mean_longitudinal_optical_phonon_meV": 108}, "masses_of_one_band_and_valley_in_HSE06": {"electron": {"density_of_states": 0.38, "harmonic_mean": 0.38}, "hole": {"density_of_states": 2.1, "harmonic_mean": 0.9}}}, "notes_on_the_results": {"notes_with_values_in_HSE06_unless_they_name_another_method": ["This Hf_Al–La_Al(0) lies 0.14 eV above the lowest that was found at that charge, and so is metastable. The level between the two charges' lowest states is at 7.36 eV from the valence band's edge."]}, "run_times": ["HSE06 relaxation and search for lower electronic states in our DFT code, 4 runs (190 atoms): 33 to 47 s each on one H100.", "HSE06 in our DFT code: both charges' relaxations, the points of both curves, and the searches for lower electronic states (190 atoms): 244 s on one H100.", "HSE06 relaxation of the perfect supercell, and band edges in the primitive cell, in our DFT code (190 atoms): 22 s on one H200.", "HSE06 electron–phonon couplings with the band edges in our DFT code (190 atoms): 155 s on one H100.", "DD-r²SCAN in our DFT code: both charges' relaxations, the points of both curves, and the searches for lower electronic states (190 atoms): 310 s on one H100.", "DD-r²SCAN relaxation of the perfect supercell, and band edges in the primitive cell, in our DFT code (190 atoms): 14 s on one H200.", "HISS in our DFT code: both charges' relaxations, the points of both curves, and the searches for lower electronic states (190 atoms): 351 s on one H100.", "HISS relaxation of the perfect supercell, and band edges in the primitive cell, in our DFT code (190 atoms): 28 s on one H200.", "r²SCAN in our DFT code: both charges' relaxations, the points of both curves, and the searches for lower electronic states (190 atoms): 826 s on 32 vCPUs (Intel Xeon 6975P-C).", "r²SCAN relaxation of the perfect supercell, and band edges in the primitive cell, in our DFT code (190 atoms): 12 s on 32 vCPUs (AMD EPYC)."]}